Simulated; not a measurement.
{"formula": "MgAu5", "space_group": "P-62m", "property": "orbital make-up of the electronic states", "method": {"name": "r²SCAN, with Löwdin's projections of the states", "program": "our DFT code", "known_error": "In our tests on 61 crystals, our DFT code and VASP agreed within 0.05 eV on a centre and 1 point on a share nine times in ten, but another choice of orbitals often changes a share by 10 to 60% of itself, and typically moves a centre by 0.1 eV, or by 0.3 for an early metal's d and 0.7 for a metal's p."}, "notes": ["Our DFT code projects the states on free atoms' orbitals, made orthogonal by Löwdin's method, and our own script averages over energy, so counts and shares are approximate.", "A shell's centre is the mean energy of the middle 80% of its filled states, over all its element's atoms, and its marks are the means around their 10% and 90% points. Its count includes its share of the bonds, so a formally empty shell has one too.", "Energies are from the Fermi level, and states are counted down to −12 eV. A shell may have gaps between its marks, so its centre is a mean and needn't be a level. Weight in a distant band can pull a mark far out, and the centre too.", "Densities of states are of both spins, and are converged to about 5%, except beside narrow peaks and in dips. Those at the Fermi level are averaged over about 0.1 eV, so beside a steep edge they take in its tail.", "These states are calculated without spin–orbit coupling, which would split Au 5d."], "caution": "Some of these results are doubtful; see the notes after them.", "values": {"filled_shells": {"Au 5d": {"electrons_per_atom": 9.8, "centre_eV": -4.51, "lower_mark_eV": -6.4, "upper_mark_eV": -2.6}}, "states_at_the_fermi_level_per_eV_per_atom": 0.26, "mean_states_per_eV_per_atom_in_ranges_from_the_fermi_level": {"−1.5 to 0 eV": 0.29, "−0.3 to 0 eV": 0.27, "0 to 0.3 eV": 0.26, "0 to 1.5 eV": 0.28}, "shares_at_the_fermi_level_percent": {"Au 5d": 21, "the rest": 79}, "states_at_the_fermi_level_per_eV_per_atom_of_its_element": {"Au 5d": 0.067}}, "structure": {"cell": {"a": 5.039, "c": 4.759}, "sites": [["Mg", "1a", 0, 0, 0], ["Au", "2c", "1/3", "2/3", 0], ["Au", "3g", 0.3285, 0, 0.5]], "relaxed_in": "r²SCAN", "starting_structure": "a calculated one from the Materials Project"}, "ground_state": {"method": "r²SCAN", "program": "our DFT code", "energy_above_hull_meV_per_atom": 20, "magnetic_order": "none"}, "notes_on_the_results": {"notes": ["Within 1.5 eV of the Fermi level the density of states, per eV and atom and averaged over about 0.1 eV, is highest (0.30) at −0.95 eV. Within 1.5 eV of the Fermi level it is lowest (0.26) at +0.15 eV.", "The rest of the states lies in shells that aren't named, such as most elements' outer s, or in no orbital, as between the atoms. At the Fermi level it is so large that the named shells are a poor description. Most metals' empty p shells aren't projected on, so their neighbours' counts and shares take in part of that weight.", "The remaining notes are on the crystal's structure and ground state.", "Another structure of this formula, one from Alexandria in space group Cmmm, lies 16 meV per atom below the crystal."]}, "run_times": {"this_property": ["Our DFT code, r²SCAN single point with density of states (6 atoms, 8×8×8 k-mesh, 3,150-point k-mesh for the density of states): 68 s on 4 vCPUs (Intel Xeon)."]}}